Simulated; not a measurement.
{"material": "amorphous Si₇₀B₃₀ oxide", "family": "silicate glasses and oxynitrides", "design": {"base": "Si", "second": "B", "second_percent": 30, "third": null, "third_percent": 0, "fourth": null, "fourth_percent": 0, "nitrogen": 0}, "nominal_atomic_percent": {"B": 10.53, "O": 64.91, "Si": 24.56}, "method": "The learned potential PET-MAD-S 1.6 cooled 6 melts of about 98 atoms (starting temperature 4400 to 4500 K) at 120 K/ps, with its pressure corrected to DFT's, to 45% of their starting temperature, and then to 300 K in a few ps. r²SCAN+rVV10 then relaxed each glass's atoms and volume at 0 K. Springs kept the hot anions from pairing. So fast a quench leaves more disorder than a real glass has, and the composition may really crystallise or unmix. VASP then calculated the cells in r²SCAN+rVV10 at one k-point, without spin. A cell counts as relaxed if no force is over 0.15 eV/Å. A learned potential proposes how the ions follow a strain or a field, and directions in which it slides are pinned. That can leave one cell's modulus a fifth too high. The moduli are Voigt's averages, an upper bound. Neighbours are counted within 1.32 times the cation's usual distance to its three nearest anions, and their means are over the cations. The mean bond length averages each kind of bond's median. The formation energy is from the elements' crystals and molecules, whose runs had their own cutoff and k-meshes, with no correction. The electrons' responses are plain r²SCAN's. The spectrum is of independent electrons on a finer mesh, with the empty bands raised by HSE06's shift. Tauc's line is fitted where α is 30,000 to 200,000 per cm, and no gap is given where it ends well below the cells' lowest transitions. The index is at 633 nm, from ε∞ in a finite field, with that spectrum's dispersion.", "check_against_measurements": {"summary": "Against measurements on dense films and bulk glasses of oxides and oxynitrides, this method's mean error, and its root-mean-square error in a change, were: density 1% low and 5% (45 cases); Young's modulus 18% low and 21% (29 cases); index 1% high and 3% (34 cases); dielectric constant κ 3% low and 37% (76 cases); Tauc gap 13% low and 23% (31 cases, and 1 with no value). Over amorphous materials of all sorts, they were 1% high and 2% for 50 bond lengths, and 1% high and 13% for 53 coordination numbers. No formation energy or thermal conductivity was compared.", "properties": {"density": {"bar": "met", "least_change_taken_as_resolved": "12%"}, "Young's modulus": {"bar": "missed, with an error in a change of 21% (23% among films), against a bar of 11% and 64% for predicting no change", "least_change_taken_as_resolved": "26%"}, "refractive index": {"bar": "missed, with an error in a change of 4.1% among films, against a bar of 3.5% and 19% for predicting no change", "least_change_taken_as_resolved": "7%"}, "dielectric constant κ": {"bar": "missed, with an error in a change of 37% (45% among films), against a bar of 15% and 90% for predicting no change", "least_change_taken_as_resolved": "45%"}, "Tauc gap": {"bar": "missed, with an error in a change of 23%, against a bar of 9% and 39% for predicting no change", "least_change_taken_as_resolved": "26%"}, "mean bond length": {"bar": "missed, with an error in a change of 2.7% among films, against a bar of 2% and 22% for predicting no change", "least_change_taken_as_resolved": "4%"}, "mean coordination number": {"bar": "missed, with an error in a change of 13% (15% among films), against a bar of 10% and 69% for predicting no change", "least_change_taken_as_resolved": "17%"}}}, "density_g_per_cm3": {"mean": 2.128, "standard_error": 0.031, "cells": 6}, "youngs_modulus_gpa": {"mean": 52.766, "standard_error": 3.21, "cells": 5}, "refractive_index": {"mean": 1.463, "standard_error": 0.009, "cells": 4}, "static_dielectric_constant": {"mean": 3.658, "standard_error": 0.09, "cells": 4}, "tauc_gap_ev": {"mean": 8.363, "standard_error": 0.105, "cells": 4}, "mean_coordination": {"mean": 3.691, "standard_error": 0.012, "cells": 6}, "mean_bond_length_angstrom": {"mean": 1.558, "standard_error": 0.002, "cells": 6}, "formation_energy_ev_per_atom": {"mean": -2.848, "standard_error": 0.007, "cells": 6}, "reuss_lower_bound_on_youngs_modulus_gpa": 44.942, "neighbours": {"B": {"O": {"number": 2.968, "median_distance_angstrom": 1.367}}, "O": {"B": {"number": 0.48, "median_distance_angstrom": 1.367}, "Si": {"number": 1.514, "median_distance_angstrom": 1.619}}, "Si": {"O": {"number": 4.0, "median_distance_angstrom": 1.619}}}, "spectrum": {"note": "Near and below the gap it includes the defect states that so fast a quench leaves.", "photon_energy_ev": [7.4, 7.9, 8.4, 8.9, 9.4, 9.9, 10.4, 10.9, 11.4], "epsilon_2": [0.001, 0.008, 0.041, 0.143, 0.45, 0.951, 1.481, 1.546, 1.752]}, "notes_on_the_results": {"remarks": ["Cell 6 gave no elastic constants. They came out unstable, which this method's noise can cause.", "HSE06's highest filled and lowest empty levels at Γ, which may be a defect's, lie 7.51, 7.23, 7.33, 7.11 eV apart in the cells. It puts the six levels on each side of the gap 1.16 eV further apart, on average, than r²SCAN does.", "Tauc's line is fitted to the cells' mean r²SCAN spectrum of independent electrons, raised by that much, where α is 30,000 to 200,000 cm⁻¹. α first reaches 10,000 cm⁻¹ at 8.40 eV and 100,000 cm⁻¹ at 9.35 eV.", "The cells' own indices are 1.454, 1.447, 1.488, 1.463, and those cells' mean density is 2.144 g/cm³."]}, "run_times": ["melt and quench on the learned potential PET-MAD-S 1.6, 6 runs (97 to 102 atoms): 3,281 to 6,959 s each on 4 vCPUs (AMD EPYC, Intel Xeon).", "r²SCAN+rVV10 relaxation in VASP, 6 runs (97 to 102 atoms): 223 to 383 s each on 16 vCPUs (AMD EPYC, Intel Xeon).", "r²SCAN response to a field in VASP, 4 runs (97 atoms): 559 to 1,445 s each on 16 vCPUs (AMD EPYC, Intel Xeon).", "r²SCAN response to a field in VASP (again, by damped steps, as the Born charges had missed their sum rule), 3 runs (97 atoms): 922 to 2,147 s each on 16 vCPUs (AMD EPYC, Intel Xeon).", "r²SCAN+rVV10 force constants in VASP, 4 runs (97 atoms): 377 to 659 s each on 16 vCPUs (AMD EPYC, Intel Xeon).", "r²SCAN+rVV10 elastic constants in VASP, 5 runs (97 to 102 atoms): 643 to 1,314 s each on 16 vCPUs (AMD EPYC, Intel Xeon).", "HSE06 levels in VASP, 4 runs (97 atoms): 81 to 156 s each on 16 vCPUs (AMD EPYC, Intel Xeon).", "r²SCAN optical spectrum in VASP, 4 runs (97 atoms): 311 to 450 s each on 16 vCPUs (Intel Xeon).", "r²SCAN+rVV10 elastic constants in VASP, with no result: 606 s on 16 vCPUs (Intel Xeon)."]}